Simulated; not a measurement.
{"subject": "A step of wet etching: the Ge–Si bond of GeH₂(OH)–SiH₃, attacked in water by H₂SO₅, as an oxidant, with 3 further water molecules", "context": "The cluster is a free molecule that stands for one site of SiGe, with no lattice to hold it. The etchant is met in sulfuric acid with H₂O₂. Clusters and etchants are crossed systematically, so this needn't be a workable etch, and one step's rate isn't a film's etch rate.", "cluster_smiles": "[OH][GeH2:1][SiH3:2]", "etchant_smiles": "[OH:3][O:4]S(O)(=O)=O", "numbered_atoms": "1 is the centre, 2 leaves it, and 3 or an atom like it attacks, and parts from 4. Protons on N, O, S and halogens are free to move, so the names are of the starting forms.", "total_charge": 0, "method": {"search": "A learned potential (OrbMol-v2), with a correction for the solvent that we fitted to DFT, searched at random for the complexes, intermediates and saddles, with protons passing directly or by way of the other molecules. It kept only paths on which the named etchant breaks the named bond, though a water may bind the centre too, and which leave the cluster's other bonds whole. So an attack by another of the molecules, on another bond or on a capping group may be faster. Most of that search ran on a quicker network that we taught to copy the potential, which then refined the lowest. All structures are closed shells, so no path by way of radicals, or of the solid's own electrons and holes, was searched.", "structures_and_vibrations": "B3LYP-D4 in PySCF, in a C-PCM continuum of water with SMD's radii (but at least 2 Å for metals), then converged the lowest candidates, followed each saddle downhill to both its ends by relaxations in short steps, and gave the vibrations, by differences of its forces. Its basis is def2-SVP on H to F, and def2-TZVP on heavier atoms without the main groups' f functions, with diffuse functions on N, chalcogens and halogens. Every structure, vibration and energy here is from DFT or beyond. ", "energies": "Final energies are single points by PySCF, in the def2-TZVPD basis with density fitting, in SMD's continuum of water at 25 °C, with SMD18's radii for Br and I and at least 2 Å for each metal. Elements past Kr have def2's scalar-relativistic core potentials, and there is no other relativity, no spin–orbit coupling and no counterpoise correction. The second continuum is C-PCM, with 1.2 times the van der Waals radii (1.32 Å for H, and at least 2.4 Å for metals) and no surface tensions. The values in a vacuum are on the same structures. There most ions with two or more negative charges don't bind their last electrons, which only the basis holds in. CCSD(T) is a composite estimate of its basis limit in a vacuum, with ωB97M-V's solvation energy added: Hartree–Fock in quadruple zeta, MP2's correlation extrapolated from triple and quadruple zeta (both by PySCF), and Psi4's DLPNO-CCSD(T) less its local MP2 in triple zeta, with its normal cut-offs, but for a tight one on pairs and looser ones on triples. The bases are jun-cc-pV(n+d)Z for H, B to F and Al to Cl, cc-pwCVnZ for the d block, and aug-cc-pwCVnZ less its highest diffuse shell for the heavier p block, with core potentials from Cu on. The d block's outer cores and the heavier p block's d shells are correlated, and other cores are frozen. On 14 small reactions of ours, the local approximation was 0.014 eV (0.6% of their mean size) from canonical CCSD(T) on average, and at most 0.04 eV (3%), and bound every complex a little too weakly.", "charges_and_bond_orders": "Charges, Wiberg's bond orders (both in intrinsic atomic orbitals) and frontier levels are ωB97M-V's in SMD. Atoms are numbered by their lines in that point's own structure, and angles are in degrees.", "free_energies": "A free energy adds to each method's energy the zero-point and thermal terms of a rigid rotor and harmonic oscillator, with Grimme's free-rotor entropy for soft modes, at 1 mol/L. Each state is the lowest arrangement that was found for it, with no symmetry number or entropy of conformers, so values are for one bond. Changes of conformer and of hydrogen bonds, the moves of protons away from an intermediate's centre or within the reactants' and products' complexes, and a metal's uptake of water are all taken to be fast.", "barriers_and_rates": "The barrier is the largest rise in free energy along the path, from the separate reactants, their complex, or any intermediate that is reached before that rise's top. B3LYP-D4, with estimated thermal terms, judges which minima off the path are so reached. But where such a minimum seemed deep enough to raise the barrier, and its way in lay within about 30 kJ/mol of that top, ωB97M-V at 25 °C settles it for all methods. Every method's barrier is along the path that is lowest by ωB97M-V, which needn't be its own lowest. Rates are Eyring's, with no tunnelling or recrossing. The continuum is that of pure water at 25 °C at every temperature, which is a rough stand-in for a hot or concentrated bath, and its own entropy is counted in the energy. Bringing molecules together costs a gas's entropy here, so a barrier from the separate reactants probably grows too fast with temperature, by roughly 15 kJ/mol in 100 K, and these rates give no reliable activation energy."}, "known_errors": "These calculations missed their check against measurements, in every method. On 31 measured rates of molecules in water, ωB97M-V's barriers are 13 kJ/mol (17%) off on average, which is over a hundredfold in rate. It orders 49 of 53 clearly different pairs of molecules' rates rightly, but its differences are about as far off as the measured ones are large. Against 19 etch rates of Si, Ge and their compounds, each taken as one site's barrier, it's 27 kJ/mol (30%) off, and orders only 16 of 21 clear pairs rightly, so it doesn't predict selectivities. Its 22 activation energies are 30 kJ/mol (51%) too low on average. No molecule tested an oxidation, fluoride's attack on Si, or any bond of Si or Ge but Si–O, and nothing tested HfO₂, ZrO₂, a low-k film or any III–V compound but AlN. For bonds of Ge, ωB97M-V rightly makes SiGe slower than Si in TMAH, but with a barrier 40 kJ/mol (46%) too high. That of Ge in H₂O₂ is 57 (83%) too high, which wrongly makes it slower than Si there, though it really etches far faster. In our oxidations by peroxides, ωB97M-V is on average 14 kJ/mol (about 12% of the barrier) above CCSD(T) at 100 highest saddles whose O–O is over 1.7 Å, by up to 49, but on average level with it at 292 shorter ones. So a barrier with a long O–O is probably too high, and its choice between two mechanisms with unlike O–O lengths is unreliable. The products' complex is the lowest oxidised form that was found, which may lie further steps beyond the last saddle. In our own tests, three new searches in place of the one, with an earlier and less thorough way of following them up, moved 102 barriers by 4 kJ/mol (6%) on average, 13 of them by over 10, and by at most 26. Converging and vibrating the structures again in a triple-zeta basis on every atom moved 21 smaller cases' barriers by 1.2 kJ/mol (1.4%) on average, and by at most 4. The forces leave out the grid's response. Adding it, on a finer grid, moved 34 structures' free energies by 0.3 kJ/mol on average (0.4% of a typical barrier), and by at most 3.", "separate_reactants": {"about": "The zero of every level is the cluster alone at 1 mol/L, and the etchant together with its waters at 1 mol/L, each in the continuum. That leaves out the coming together of HSO₅⁻ and H₃O⁺ from a dilute bath, whose free energy is +20 kJ/mol by ωB97M-V at 1 mol/L, from three waters round each.", "cluster": {"centre": "Ge2", "centre's_charge": 0.67, "centre's_neighbours": [{"atoms": "Ge2–Si3", "group": "SiH₃, which leaves", "length_ang": 2.39, "bond_order": 0.98, "charge": 0.43}, {"atoms": "Ge2–O1", "group": "OH", "length_ang": 1.836, "bond_order": 0.74, "charge": -0.9, "hydrogen_bonds_accepted": 0, "angle_from_the_leaving_atom": 104}, {"atoms": "Ge2–H5", "group": "H", "length_ang": 1.544, "bond_order": 0.93, "charge": -0.11, "angle_from_the_leaving_atom": 114}, {"atoms": "Ge2–H6", "group": "H", "length_ang": 1.544, "bond_order": 0.93, "charge": -0.11, "angle_from_the_leaving_atom": 114}], "highest_filled_eV": -10.157, "lowest_empty_eV": 1.017}, "etchant_with_its_waters": {"molecules": "HSO₅⁻ + H₃O⁺ + 2 H₂O", "highest_filled_eV": -10.793}}, "mechanism": "oxidation in several steps", "lowest_path_found": [{"point": "the reactants' complex", "molecules": "HSO₅⁻ + GeSiH₇O⁺ + 3 H₂O", "free_energy_at_25_C_kJ_per_mol": {"ωB97M-V": 9.9, "PBE0-D3(BJ)": 8.0, "r²SCAN-D4": 10.1, "LC-ωPBE-D3(BJ)": 9.8, "ωB97M-V in C-PCM": 5.3}, "energy_without_thermal_terms_by_ωB97M-V_kJ_per_mol": -44.3, "centre": "Ge2", "centre's_charge": 0.65, "centre's_neighbours": [{"atoms": "Ge2–Si3", "group": "SiH₃, which leaves", "length_ang": 2.399, "bond_order": 0.97, "charge": 0.45}, {"atoms": "Ge2–O1", "group": "OH₂", "length_ang": 1.914, "bond_order": 0.58, "charge": -0.68, "hydrogen_bonds_accepted": 0, "angle_from_the_leaving_atom": 108}, {"atoms": "Ge2–H14", "group": "H", "length_ang": 1.534, "bond_order": 0.96, "charge": -0.07, "angle_from_the_leaving_atom": 115}, {"atoms": "Ge2–H15", "group": "H", "length_ang": 1.532, "bond_order": 0.96, "charge": -0.06, "angle_from_the_leaving_atom": 118}]}, {"point": "saddle 1", "what": "Between the two ends of its descents, Si3–O4 forms, H21 moves from O4 to O10 and H23 moves from O10 to O11.", "unstable_mode_per_cm": "560i", "that_mode_mostly_changes": ["O10–H23", "O11–H23"], "free_energy_at_25_C_kJ_per_mol": {"ωB97M-V": 69.8, "PBE0-D3(BJ)": 62.7, "r²SCAN-D4": 59.2, "LC-ωPBE-D3(BJ)": 71.2, "ωB97M-V in C-PCM": 68.8}, "energy_without_thermal_terms_by_ωB97M-V_kJ_per_mol": 16.5, "note": "By ωB97M-V, with the thermal terms, it lies under a neighbouring minimum, and so is no barrier from that side.", "centre": "Ge2", "centre's_charge": 0.59, "centre's_neighbours": [{"atoms": "Ge2–Si3", "group": "SiH₃(O), which leaves", "length_ang": 2.386, "bond_order": 0.94, "charge": 0.55}, {"atoms": "Ge2–O1", "group": "OH₂", "length_ang": 1.946, "bond_order": 0.54, "charge": -0.67, "hydrogen_bonds_accepted": 0, "angle_from_the_leaving_atom": 114}, {"atoms": "Ge2–H14", "group": "H", "length_ang": 1.54, "bond_order": 0.96, "charge": -0.07, "angle_from_the_leaving_atom": 117}, {"atoms": "Ge2–H15", "group": "H", "length_ang": 1.54, "bond_order": 0.96, "charge": -0.08, "angle_from_the_leaving_atom": 117}], "other_changing_bonds": [{"atoms": "Si3–O4", "length_ang": 2.079, "bond_order": 0.26}, {"atoms": "O4–H21", "length_ang": 1.511, "bond_order": 0.2}, {"atoms": "O10–H21", "length_ang": 1.035, "bond_order": 0.64}, {"atoms": "O10–H23", "length_ang": 1.225, "bond_order": 0.41}, {"atoms": "O11–H23", "length_ang": 1.194, "bond_order": 0.43}]}, {"point": "intermediate 1", "what": "an intermediate with the bond whole", "molecules": "GeSiH₇SO₆⁻ + H₃O⁺ + 2 H₂O", "free_energy_at_25_C_kJ_per_mol": {"ωB97M-V": 74.2, "PBE0-D3(BJ)": 69.1, "r²SCAN-D4": 66.8, "LC-ωPBE-D3(BJ)": 78.0, "ωB97M-V in C-PCM": 74.7}, "energy_without_thermal_terms_by_ωB97M-V_kJ_per_mol": 12.9, "centre": "Ge2", "centre's_charge": 0.57, "centre's_neighbours": [{"atoms": "Ge2–Si3", "group": "SiH₃(O), which leaves", "length_ang": 2.385, "bond_order": 0.93, "charge": 0.57}, {"atoms": "Ge2–O1", "group": "OH₂", "length_ang": 1.954, "bond_order": 0.53, "charge": -0.67, "hydrogen_bonds_accepted": 0, "angle_from_the_leaving_atom": 114}, {"atoms": "Ge2–H14", "group": "H", "length_ang": 1.541, "bond_order": 0.96, "charge": -0.08, "angle_from_the_leaving_atom": 117}, {"atoms": "Ge2–H15", "group": "H", "length_ang": 1.541, "bond_order": 0.96, "charge": -0.08, "angle_from_the_leaving_atom": 118}]}, {"point": "saddle 2", "what": "Between the two ends of its descents, Ge2–O4 forms, Ge2–Si3 breaks, O4–O5 breaks and H13 moves from O1 to O7.", "unstable_mode_per_cm": "243i", "that_mode_mostly_changes": ["O4–O5", "Ge2–O4", "Si3–O4"], "free_energy_at_25_C_kJ_per_mol": {"ωB97M-V": 82.9, "PBE0-D3(BJ)": 77.0, "r²SCAN-D4": 63.0, "LC-ωPBE-D3(BJ)": 99.3, "ωB97M-V in C-PCM": 82.5}, "energy_without_thermal_terms_by_ωB97M-V_kJ_per_mol": 24.0, "centre": "Ge2", "centre's_charge": 0.52, "centre's_neighbours": [{"atoms": "Ge2–Si3", "group": "SiH₃(O), which leaves", "length_ang": 2.522, "bond_order": 0.7, "charge": 0.69}, {"atoms": "Ge2–O1", "group": "OH₂", "length_ang": 1.985, "bond_order": 0.51, "charge": -0.67, "hydrogen_bonds_accepted": 0, "angle_from_the_leaving_atom": 106}, {"atoms": "Ge2–O4", "group": "O(O)(Si)", "length_ang": 2.575, "bond_order": 0.14, "charge": -0.54, "hydrogen_bonds_accepted": 1, "angle_from_the_leaving_atom": 42}, {"atoms": "Ge2–H14", "group": "H", "length_ang": 1.547, "bond_order": 0.96, "charge": -0.09, "angle_from_the_leaving_atom": 129}, {"atoms": "Ge2–H15", "group": "H", "length_ang": 1.553, "bond_order": 0.94, "charge": -0.1, "angle_from_the_leaving_atom": 113}], "other_changing_bonds": [{"atoms": "Si3–O4", "length_ang": 1.834, "bond_order": 0.43}, {"atoms": "O4–O5", "length_ang": 1.533, "bond_order": 0.86}]}, {"point": "the products' complex", "molecules": "HSO₄⁻ + GeSiH₆O₂ + H₃O⁺ + 2 H₂O", "free_energy_at_25_C_kJ_per_mol": {"ωB97M-V": -448.1, "PBE0-D3(BJ)": -436.6, "r²SCAN-D4": -437.9, "LC-ωPBE-D3(BJ)": -449.3, "ωB97M-V in C-PCM": -444.9}, "energy_without_thermal_terms_by_ωB97M-V_kJ_per_mol": -510.6, "centre": "Ge2", "centre's_charge": 1.19, "centre's_neighbours": [{"atoms": "Ge2–Si3", "group": "SiH₃(O), which leaves", "length_ang": 3.18, "bond_order": 0, "charge": 1.02}, {"atoms": "Ge2–O1", "group": "OH", "length_ang": 1.805, "bond_order": 0.75, "charge": -0.83, "hydrogen_bonds_accepted": 1}, {"atoms": "Ge2–O4", "group": "O(Si)", "length_ang": 1.827, "bond_order": 0.67, "charge": -0.95, "hydrogen_bonds_accepted": 1}, {"atoms": "Ge2–H14", "group": "H", "length_ang": 1.525, "bond_order": 0.92, "charge": -0.08}, {"atoms": "Ge2–H15", "group": "H", "length_ang": 1.524, "bond_order": 0.93, "charge": -0.08}]}], "barrier": {"at_25_C_kJ_per_mol": {"ωB97M-V": 82.9, "PBE0-D3(BJ)": 77.0, "r²SCAN-D4": 66.8, "LC-ωPBE-D3(BJ)": 99.3, "ωB97M-V in C-PCM": 82.5}, "range_over_the_methods_kJ_per_mol": 32.5, "that_range_as_percent_of_ωB97M-V's_barrier": 39, "by_ωB97M-V_it_runs": "from the separate reactants to saddle 2", "its_parts_by_ωB97M-V_kJ_per_mol": {"energy_in_a_vacuum": 18.8, "the_continuum": 5.2, "zero_point_energy": 4.5, "thermal_enthalpy": -1.7, "minus_T_times_entropy": 56.1}, "the_same_rise_by_the_structures'_B3LYP-D4_kJ_per_mol": 72.5}, "rates": [{"celsius": 25, "barrier_by_ωB97M-V_kJ_per_mol": 82.9, "log10_of_the_rate_per_second_with_1_mol_per_L_of_etchant_with_its_parts_together": {"ωB97M-V": -1.7, "PBE0-D3(BJ)": -0.7, "r²SCAN-D4": 1.1, "LC-ωPBE-D3(BJ)": -4.6, "ωB97M-V in C-PCM": -1.7}}, {"celsius": 80, "barrier_by_ωB97M-V_kJ_per_mol": 93.6, "log10_of_the_rate_per_second_with_1_mol_per_L_of_etchant_with_its_parts_together": {"ωB97M-V": -1.0, "PBE0-D3(BJ)": -0.1, "r²SCAN-D4": 1.4, "LC-ωPBE-D3(BJ)": -3.4, "ωB97M-V in C-PCM": -0.9}}, {"celsius": 130, "barrier_by_ωB97M-V_kJ_per_mol": 103.4, "log10_of_the_rate_per_second_with_1_mol_per_L_of_etchant_with_its_parts_together": {"ωB97M-V": -0.5, "PBE0-D3(BJ)": 0.3, "r²SCAN-D4": 1.6, "LC-ωPBE-D3(BJ)": -2.6, "ωB97M-V in C-PCM": -0.4}}], "another_path": {"mechanism": "oxidation in one step", "points": ["the reactants' complex", {"point": "saddle 3", "what": "Between the two ends of its descents, Ge2–O4 forms, Si3–O4 forms, Ge2–Si3 breaks, O4–O5 breaks, H13 moves from O1 to O8, H21 moves from O4 to O10 and H23 moves from O10 to O11.", "unstable_mode_per_cm": "184i", "that_mode_mostly_changes": ["Ge2–O4", "O4–O5", "Si3–O4", "O4–H21"], "free_energy_at_25_C_kJ_per_mol": {"ωB97M-V": 85.0, "PBE0-D3(BJ)": 79.8, "r²SCAN-D4": 64.9, "LC-ωPBE-D3(BJ)": 100.8, "ωB97M-V in C-PCM": 92.0}, "energy_without_thermal_terms_by_ωB97M-V_kJ_per_mol": 25.9, "centre": "Ge2", "centre's_charge": 0.54, "centre's_neighbours": [{"atoms": "Ge2–Si3", "group": "SiH₃(O), which leaves", "length_ang": 2.494, "bond_order": 0.75, "charge": 0.67}, {"atoms": "Ge2–O1", "group": "OH₂", "length_ang": 1.982, "bond_order": 0.51, "charge": -0.66, "hydrogen_bonds_accepted": 0, "angle_from_the_leaving_atom": 113}, {"atoms": "Ge2–O4", "group": "O(O)(Si)", "length_ang": 2.564, "bond_order": 0.14, "charge": -0.55, "hydrogen_bonds_accepted": 1, "angle_from_the_leaving_atom": 43}, {"atoms": "Ge2–H14", "group": "H", "length_ang": 1.545, "bond_order": 0.96, "charge": -0.08, "angle_from_the_leaving_atom": 123}, {"atoms": "Ge2–H15", "group": "H", "length_ang": 1.548, "bond_order": 0.94, "charge": -0.09, "angle_from_the_leaving_atom": 114}], "other_changing_bonds": [{"atoms": "Si3–O4", "length_ang": 1.857, "bond_order": 0.4}, {"atoms": "O4–O5", "length_ang": 1.531, "bond_order": 0.85}, {"atoms": "O4–H21", "length_ang": 1.737, "bond_order": 0.1}, {"atoms": "O10–H23", "length_ang": 1.446, "bond_order": 0.24}, {"atoms": "O11–H23", "length_ang": 1.059, "bond_order": 0.59}]}, "the products' complex"], "barrier_at_25_C_kJ_per_mol": {"ωB97M-V": 85.0, "PBE0-D3(BJ)": 79.8, "r²SCAN-D4": 64.9, "LC-ωPBE-D3(BJ)": 100.8, "ωB97M-V in C-PCM": 92.0}}, "other_minima": [{"point": "intermediate 2", "what": "an adduct", "molecules": "HSO₅⁻ + GeSiH₉O₂⁺ + 2 H₂O", "free_energy_at_25_C_kJ_per_mol": {"ωB97M-V": 7.2, "PBE0-D3(BJ)": 13.6, "r²SCAN-D4": 14.2, "LC-ωPBE-D3(BJ)": 10.3, "ωB97M-V in C-PCM": 3.8}, "energy_without_thermal_terms_by_ωB97M-V_kJ_per_mol": -46.9, "centre": "Ge2", "centre's_charge": 0.61, "centre's_neighbours": [{"atoms": "Ge2–Si3", "group": "SiH₃, which leaves", "length_ang": 2.386, "bond_order": 0.98, "charge": 0.46}, {"atoms": "Ge2–O1", "group": "OH₂", "length_ang": 2.184, "bond_order": 0.32, "charge": -0.7, "hydrogen_bonds_accepted": 0, "angle_from_the_leaving_atom": 92}, {"atoms": "Ge2–O12", "group": "OH₂", "length_ang": 2.156, "bond_order": 0.34, "charge": -0.71, "hydrogen_bonds_accepted": 0, "angle_from_the_leaving_atom": 89}, {"atoms": "Ge2–H14", "group": "H", "length_ang": 1.529, "bond_order": 0.95, "charge": -0.07, "angle_from_the_leaving_atom": 121}, {"atoms": "Ge2–H15", "group": "H", "length_ang": 1.527, "bond_order": 0.95, "charge": -0.08, "angle_from_the_leaving_atom": 123}]}], "net_reaction": {"about": "That bond's reaction with the neutral reagent, between separate molecules in the continuum with no explicit water, each at 1 mol/L but for water, which is pure. The path's own products may differ from these, as by taking up water. Against eight measured equilibria, ωB97M-V's net reactions are 28 kJ/mol (109%) too favourable for the four in which HF replaces a borate's OH, and 6 (47%) off on average for the rest.", "smiles": "O=S(=O)(O)OO + [OH][GeH2][SiH3] >> O=S(=O)(O)O + [OH][GeH2][O][SiH3]", "free_energy_at_25_C_kJ_per_mol": {"ωB97M-V": -473.0, "PBE0-D3(BJ)": -452.0, "r²SCAN-D4": -456.9, "LC-ωPBE-D3(BJ)": -470.2, "CCSD(T)": -478.9, "ωB97M-V in C-PCM": -470.3}, "energy_without_thermal_terms_by_ωB97M-V_kJ_per_mol": -478.7}, "other_saddles_or_held_points": {"about": "These are the structures' own B3LYP-D4 energies, with no thermal terms, above the reactants' complex. None is on the paths above.", "list": [{"between": ["an adduct", "an adduct"], "is_a_saddle": true, "energy_kJ_per_mol": 25.3, "changing_bonds_ang": ["Ge–O 2.08", "O–H 1.25", "O–H 1.17"]}, {"between": ["the reactants' complex", "intermediate 2"], "is_a_saddle": false, "energy_kJ_per_mol": 27.0, "changing_bonds_ang": ["Ge–O 3.46"]}, {"between": ["the reactants' complex", "an adduct"], "is_a_saddle": false, "energy_kJ_per_mol": 31.3, "changing_bonds_ang": ["Ge–O 3.46"]}, {"between": ["the products' complex", "a side reaction's product"], "is_a_saddle": true, "energy_kJ_per_mol": 85.1, "changing_bonds_ang": ["O–Ge 2.23", "Ge–Si 2.52", "Ge–O 3.19", "Si–O 2.30", "O–O 1.75"]}, {"between": ["the products' complex", "intermediate 2"], "is_a_saddle": true, "energy_kJ_per_mol": 85.5, "changing_bonds_ang": ["Ge–Si 2.52", "Ge–O 2.46", "Ge–O 2.21", "Si–O 2.13", "O–O 1.70", "O–H 1.03"]}]}, "starts_in_the_search": 8743, "series": ["Ge–SiH₃, with H or OH on the centre, in which what changes is the number of OH groups on the centre", "MH₂(OH)–M′H₃, in which what changes is the elements M and M′", "GeH₂(OH)–SiH₃ with each etchant"], "structures_ang": {"the separate cluster": ["O 0.934 -1.454 -1.025", "Ge 0.444 0.295 -0.756", "Si -0.856 0.219 1.249", "H 1.469 -1.551 -1.828", "H -0.347 0.748 -2.002", "H 1.740 1.126 -0.638", "H -2.026 -0.675 1.054", "H -1.332 1.587 1.578", "H -0.026 -0.295 2.367"], "the reactants' complex": ["O 0.861 -1.415 0.700", "Ge -0.530 -2.399 1.573", "Si -2.307 -0.874 2.092", "O -1.413 1.051 -0.536", "O -1.347 0.938 -1.970", "S -0.867 -0.588 -2.401", "O 0.477 -0.748 -1.818", "O -0.866 -0.445 -3.837", "O -1.828 -1.505 -1.834", "O 0.833 2.380 -0.044", "O 2.358 1.328 -1.990", "O 1.588 0.675 1.907", "H 0.691 -1.169 -0.258", "H 0.256 -2.926 2.781", "H -0.795 -3.487 0.529", "H -1.727 0.463 2.350", "H -3.296 -0.830 0.993", "H -2.953 -1.387 3.327", "H -0.585 1.585 -0.337", "H 2.336 1.750 -2.862", "H 0.801 3.348 0.001", "H 1.440 2.145 -0.797", "H 1.768 0.548 -2.068", "H 1.187 -0.558 1.201", "H 2.550 0.715 2.028", "H 1.367 1.404 1.271"], "saddle 1": ["O -0.081 0.505 -2.048", "Ge 1.344 1.730 -1.543", "Si 2.322 1.251 0.580", "O 0.921 -0.257 0.872", "O 1.474 -1.594 0.877", "S 0.744 -2.547 -0.232", "O 0.862 -1.857 -1.519", "O 1.546 -3.745 -0.124", "O -0.645 -2.712 0.184", "O -0.956 -0.039 2.557", "O -2.490 -0.906 0.910", "O -2.431 1.028 -0.976", "H 0.172 -0.445 -1.829", "H 0.555 3.046 -1.670", "H 2.240 1.545 -2.783", "H 3.325 0.164 0.695", "H 1.620 1.831 1.755", "H 3.294 2.420 0.337", "H -2.552 -0.196 0.215", "H -0.977 0.703 -1.630", "H -0.108 -0.142 1.972", "H -0.866 -0.644 3.311", "H -1.804 -0.466 1.782", "H -1.898 -1.605 0.525", "H -2.459 1.919 -0.586", "H -3.148 1.012 -1.633"], "intermediate 1": ["O -0.093 0.510 -2.103", "Ge 1.359 1.702 -1.565", "Si 2.268 1.214 0.586", "O 0.935 -0.264 0.884", "O 1.503 -1.597 0.837", "S 0.746 -2.534 -0.262", "O 0.850 -1.848 -1.551", "O 1.526 -3.746 -0.168", "O -0.641 -2.680 0.177", "O -0.957 -0.007 2.683", "O -2.423 -0.893 0.872", "O -2.423 1.017 -0.948", "H 0.152 -0.442 -1.890", "H 0.603 3.037 -1.713", "H 2.269 1.498 -2.792", "H 3.321 0.177 0.733", "H 1.541 1.830 1.730", "H 3.221 2.409 0.337", "H -2.478 -0.161 0.182", "H -0.977 0.708 -1.667", "H -0.132 -0.127 2.120", "H -0.871 -0.618 3.431", "H -1.897 -0.498 1.703", "H -1.790 -1.585 0.509", "H -2.444 1.906 -0.552", "H -3.168 0.992 -1.572"], "saddle 2": ["O 0.046 0.560 -1.876", "Ge 0.856 1.937 -0.697", "Si 2.737 0.795 0.533", "O 1.198 -0.183 0.722", "O 1.442 -1.653 1.082", "S 0.685 -2.571 -0.023", "O 0.905 -1.943 -1.323", "O 1.338 -3.849 0.161", "O -0.734 -2.592 0.349", "O -0.867 0.612 2.326", "O -2.376 -0.627 0.739", "O -2.591 0.654 -1.555", "H 0.346 -0.366 -1.646", "H -0.456 2.539 -0.140", "H 1.341 2.884 -1.829", "H 3.400 0.031 -0.558", "H 3.232 0.347 1.875", "H 3.502 2.113 0.497", "H -2.502 -0.099 -0.109", "H -0.955 0.564 -1.834", "H -0.022 0.347 1.882", "H -0.855 0.188 3.198", "H -1.829 -0.054 1.425", "H -1.762 -1.399 0.519", "H -2.921 1.568 -1.513", "H -3.156 0.199 -2.203"], "the products' complex": ["O -0.408 1.801 -0.199", "Ge 1.084 1.704 -1.209", "Si 0.493 -0.705 -3.199", "O 1.085 -0.025 -1.800", "O -1.410 -2.005 0.481", "S -2.483 -1.000 0.597", "O -2.275 0.030 -0.591", "O -3.793 -1.568 0.354", "O -2.380 -0.238 1.844", "O 1.973 -0.255 2.220", "O -0.200 1.310 2.460", "O 1.129 -1.619 0.280", "H -1.521 0.695 -0.424", "H 0.869 2.590 -2.432", "H 2.321 1.857 -0.332", "H -0.109 -2.009 -2.841", "H 1.601 -0.911 -4.162", "H -0.526 0.191 -3.798", "H 1.493 -1.075 1.099", "H 1.197 -1.028 -0.534", "H 1.211 0.345 2.436", "H 2.124 -0.791 3.014", "H -0.374 1.963 3.154", "H -0.228 1.761 0.775", "H 0.133 -1.766 0.416", "H -1.007 0.747 2.392"], "saddle 3": ["O -0.192 0.505 -1.695", "Ge 1.018 1.840 -0.869", "Si 2.778 0.805 0.562", "O 1.229 -0.216 0.649", "O 1.246 -1.631 1.234", "S 0.859 -2.640 0.023", "O 0.576 -3.862 0.747", "O -0.333 -2.044 -0.622", "O 1.982 -2.694 -0.889", "O -0.937 0.516 2.109", "O -2.352 -0.846 0.565", "O -2.794 0.927 -1.357", "H -0.120 -0.396 -1.280", "H -0.057 2.808 -0.326", "H 1.564 2.429 -2.193", "H 3.610 -0.217 -0.126", "H 2.949 0.814 2.045", "H 3.625 2.050 0.272", "H -2.639 -0.200 -0.149", "H -1.165 0.741 -1.652", "H -0.067 0.330 1.668", "H -0.865 0.155 3.006", "H -1.822 -0.272 1.280", "H -1.643 -1.421 0.140", "H -3.054 1.812 -1.053", "H -3.397 0.708 -2.088"], "intermediate 2": ["O -0.560 -2.744 -0.420", "Ge 0.175 -1.420 1.154", "Si -1.986 -0.455 1.458", "O -0.961 1.039 -1.240", "O -0.977 1.013 -2.677", "S -0.405 -0.448 -3.241", "O 0.965 -0.550 -2.780", "O -0.589 -0.234 -4.660", "O -1.285 -1.461 -2.660", "O 1.418 2.127 -0.673", "O 1.261 2.254 2.090", "O 0.902 -0.239 2.804", "H -0.807 -2.286 -1.269", "H 0.582 -2.679 1.920", "H 1.224 -0.833 0.213", "H -1.850 1.016 1.567", "H -2.890 -0.822 0.346", "H -2.529 -0.987 2.734", "H -0.074 1.458 -1.044", "H 1.318 2.260 1.106", "H 1.592 2.967 -1.128", "H 2.121 1.526 -0.970", "H 0.469 2.774 2.301", "H 0.087 -3.428 -0.662", "H 1.735 -0.575 3.174", "H 1.064 0.729 2.559"]}, "run_times": ["search by a learned potential (OrbMol-v2) plus a model of solvation (26 atoms): 631 s on 32 vCPUs (AMD EPYC).", "convergence of saddles, with the descents to their ends, by B3LYP-D4 in C-PCM water, in PySCF, 8 runs (26 atoms): 647 to 1,921 s each on 8 vCPUs (AMD EPYC, Intel Xeon).", "relaxation of the lowest candidates by B3LYP-D4 in C-PCM water, in PySCF, 6 runs (17 to 26 atoms): 40 to 868 s each on 8 vCPUs (AMD EPYC, Intel Xeon).", "vibrations by B3LYP-D4 in C-PCM water, in PySCF, 7 runs (26 atoms): 542 to 750 s each on 32 vCPUs (AMD EPYC, Intel Xeon).", "def2-TZVPD single points in PySCF, in four functionals in SMD water, and in ωB97M-V also in C-PCM and a vacuum, 8 runs (26 atoms): 610 to 739 s each on 8 vCPUs (AMD EPYC, Intel Xeon).", "search by a learned potential (OrbMol-v2) plus a model of solvation, 4 runs (7 to 10 atoms): 30 to 193 s each on 4 vCPUs (AMD EPYC).", "relaxation of the lowest candidates by B3LYP-D4 in C-PCM water, in PySCF, 4 runs (7 to 10 atoms): 50 to 118 s each on 4 vCPUs (AMD EPYC).", "vibrations by B3LYP-D4 in C-PCM water, in PySCF, 4 runs (7 to 10 atoms): 86 to 151 s each on 4 vCPUs (AMD EPYC).", "search by a learned potential (OrbMol-v2) plus a model of solvation (17 atoms): 750 s on 16 vCPUs (AMD EPYC).", "vibrations by B3LYP-D4 in C-PCM water, in PySCF (17 atoms): 281 s on 16 vCPUs (AMD EPYC).", "def2-TZVPD single points in PySCF, in four functionals in SMD water, and in ωB97M-V also in C-PCM and a vacuum, 5 runs (7 to 17 atoms): 62 to 347 s each on 4 vCPUs (AMD EPYC)."]}